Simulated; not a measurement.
{"formula": "Fe3Ge", "space_group": "Pm-3n", "property": "magnetic ground state among collinear orders", "method": {"name": "r²SCAN", "program": "dft", "known_error": "On metals of V to Ni other than oxides and halides in our tests, it told rightly whether a magnet has a net moment or is an antiferromagnet in 82 of 96, made strong magnets' net moments 14% too large on average, and gave moments to 13 of 22 that have no magnetic order. Its competing phases and elements may have used any of our builds. Put on one zero, their energies agreed within 0.13 meV per atom in nine of ten, but about one magnetic run in fifty ended in another state."}, "notes": ["The moments are spins alone, and a site's is that within a sphere whose radius is about 0.4 of its atom's shortest bond.", "Moments that are too large can reverse the polarisation's sign, as they do in iron.", "r²SCAN puts the magnetic metals Cr, Fe and Co too low in energy beside many of their compounds, so one that has been made can seem unstable, most of all where that element is among its competing phases.", "In our tests r²SCAN made most magnetic metals' net moments too large, a few by over half. A weak moment can be several times too large, and even a large one may not be real."], "caution": "Some of these results are doubtful; see the notes after them.", "structure": {"cell": {"a": 4.629}, "sites": [["Fe", "6c", 0.25, 0, 0.5], ["Ge", "2a", 0, 0, 0]], "relaxed_in": "r²SCAN", "starting_structure": "a calculated one from the Alexandria database"}, "values": {"magnetic_order": "ferromagnetic", "kind_of_order_is_decided_in_this_method": true, "net_moment_μB_per_formula_unit": 8.0, "magnetisation_T": 1.88, "site_moments_μB": {"Fe": 2.77, "Ge": -0.09}, "spin_polarisation_at_fermi_level_percent": -14, "list_of_orders": [{"order": "parallel spins", "energy_meV_per_magnetic_atom": 0}, {"order": "spins opposed in 1/3 of the Fe–Fe pairs at 2.31 Å and 1/3 at 2.83 Å", "energy_meV_per_magnetic_atom": 198}, {"order": "spins opposed in none of the Fe–Fe pairs at 2.31 Å and 2/3 at 2.83 Å", "energy_meV_per_magnetic_atom": 246}, {"order": "spins opposed in half of the Fe–Fe pairs at 2.31 Å and half at 2.83 Å", "energy_meV_per_magnetic_atom": 289}, {"order": "spins opposed in all of the Fe–Fe pairs at 2.31 Å and half at 2.83 Å", "energy_meV_per_magnetic_atom": 527}]}, "measured": ["Measured on Fe3Ge (Pm-3m): ordered moment 2.2 μB (for Fe, magnetization and Mossbauer spectroscopy).", "Measured on Fe3Ge (Pm-3m): ordered moment 2.2 μB (for Fe, by magnetisation measurements).", "Measured on Fe3Ge (Ni3Sn type (D019), P63/mmc): saturation moment per atom 1.65 μB (extrapolated to 0 K).", "Measured on Fe3Ge (hexagonal D0_19 (ε), P63/mmc): saturation moment per atom 1.65 μB (0 K).", "Measured on Fe3Ge (hexagonal, P63/mmc): saturation moment per atom 1.5 μB.", "Measured on Fe3Ge (hexagonal DO19, P63/mmc): saturation moment per atom 1.637 μB (5 K, VSM magnetometry)."], "ground_state": {"method": "r²SCAN", "program": "dft", "energy_above_hull_meV_per_atom": 6}, "notes_on_the_results": {"notes": ["By their coarse meshes of k-points, the list's energies can be several meV off.", "The polarisation is averaged over about 0.1 eV, and is negative since it favours the minority spin.", "The crystal lies 6 meV per atom above another structure of this formula, one from the Materials Project in space group Pm-3m.", "This is the lowest state found from nine collinear starts. The list's distances and energies, per Fe, are from rougher runs with fewer k-points, on the structure relaxed from parallel spins. With the two compared states relaxed and with the full k-points, the best other state lies 176 meV per Fe higher. The list leaves out further states, from +331 up."]}}